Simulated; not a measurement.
{"formula": "Tl2Hg3Se4", "space_group": "C2/c", "property": "the gap and the moments in a hybrid functional", "method": {"name": "a hybrid functional, starting from the crystal as relaxed in r²SCAN+rVV10", "program": "dft", "settings": {"hybrid": "r2SCANh"}, "run_in": "r²SCANh", "as_run": ["The DFT code calculated the crystal as relaxed in r²SCAN+rVV10, with no atom moved, in r²SCANh, which has 10% exact exchange at every range, with the rest of exchange and correlation from r²SCAN."], "in_general": "Bands and any moments are made self-consistent in the hybrid from the ground state's magnetic order, with atoms held and without spin–orbit coupling. The less a crystal screens, the more exact exchange it needs. In our tests against 125 nonmagnetic solids' measured gaps, HSE06 was mostly nearer where PBE0 gave under 5 eV, which averaged 0.5 too wide. PBE0 was nearer above. Beyond 6.5 eV both fell short. The DFT code gives the levels and the moments, and our own scripts find the band edges among them.", "caveats": ["Spin–orbit coupling, which is left out, may narrow this gap. In our tests on 202 insulators with thallium, pooled over methods from PBE and r²SCAN to hybrids and G₀W₀, it took 0.15 eV off the gap in the median, and up to 1.0."]}, "notes": ["The DFT code calculated the crystal as relaxed in r²SCAN+rVV10, with no atom moved, in r²SCANh, which has 10% exact exchange at every range, with the rest of exchange and correlation from r²SCAN."], "structure": {"cell": {"a": 12.01, "b": 6.972, "c": 13.282, "beta": 116.2}, "sites": [["Tl", "8f", 0.1661, 0.0861, 0.0472], ["Hg", "4e", 0, 0.1349, 0.25], ["Hg", "8f", 0.0572, 0.3802, 0.6528], ["Se", "8f", 0.0987, 0.3597, 0.4325], ["Se", "8f", 0.1839, 0.1026, 0.7624]], "relaxed_in": "r²SCAN+rVV10", "starting_structure": "a measured one from the Crystallography Open Database"}, "values": {"band_gap_by_r²SCANh_in_eV": 1.86}, "notes_on_the_results": {"notes": ["Band gap (r²SCANh): 1.86 eV, indirect, from a point near k = (0.87, 0.32, −0.32) to Γ. The least direct gap is 1.96 eV, at Γ. Spin–orbit coupling, which is left out, may narrow this gap. In our tests on 202 insulators with thallium, pooled over methods from PBE and r²SCAN to hybrids and G₀W₀, it took 0.15 eV off the gap in the median, and up to 1.0. r²SCAN+rVV10's own gap is 1.35 eV, and its least direct gap is 1.42 eV. Here k is in the reciprocal axes of the conventional cell."]}, "run_times": {"this_calculation": ["r²SCANh single point with band energies (18 atoms, 32 k-points, bands at 5 k-points): 68 s on 32 vCPUs (Intel Xeon)."]}}